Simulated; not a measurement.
{"formula": "Zn3P2S8", "space_group": "P-4n2", "property": "point defect", "of": {"defect": "S on Zn's site", "site": ["Zn", "4h", 0, 0.5, 0.0154]}, "method": {"name": "HSE06 supercell at one k-point, with the atoms held where r²SCAN left them after a search in PBEsol, and corrected for its size", "program": "VASP 6.6.1, with our DFT code for the band gap and the permittivities, and pydefect 0.10.1 for the correction"}, "notes": ["The remaining notes are on the crystal's structure and ground state.", "The gap in r²SCAN is typically 20 to 30% too narrow, by our tests."], "caution": "Some of these results are doubtful; see the notes after them.", "structure": {"cell": {"a": 7.833, "c": 9.096}, "sites": [["Zn", "2a", 0, 0, 0], ["Zn", "4h", 0, 0.5, 0.0154], ["P", "4f", 0.2423, 0.2577, 0.25], ["S", "8i", 0.0235, 0.7485, 0.8622], ["S", "8i", 0.0312, 0.237, 0.3749]], "relaxed_in": "r²SCAN", "starting_structure": "a measured one from the Crystallography Open Database"}, "values": {"host_band_gap_eV": 3.46, "stable_charges": [1, 0, -1, -2], "transition_levels": [{"charges": "+1/0", "above_valence_band_eV": 0.18, "below_conduction_band_eV": 3.28}, {"charges": "0/-1", "above_valence_band_eV": 1.65, "below_conduction_band_eV": 1.81}, {"charges": "-1/-2", "above_valence_band_eV": 1.86, "below_conduction_band_eV": 1.6}]}, "ground_state": {"method": "r²SCAN", "program": "our DFT code", "energy_above_hull_meV_per_atom": 0, "magnetic_order": "none"}, "notes_on_the_results": {"notes": ["Charges from +4 to −2 were calculated, in a supercell of 52 atoms whose images lie 11.1 Å apart. There, at one mean-value k-point, away from Γ, VASP relaxed 28 defect structures with PBEsol, and then, with r²SCAN, the best at each charge that the defect held. A relaxation stops, often at its first step in the second functional, once it is predicted to gain under 4 meV more in the first or 8 meV in the second, and that gain is counted. One that runs out of steps may have up to 50 meV left. The size correction (after Kumagai and Oba) uses a static permittivity of 8.0 to 9.2 by axis. Of two sites it is on the one that is lowest at a charge of +4, by 0.84 eV in PBEsol. Its other charges were started only there, and on another site its levels may differ.", "VASP then ran HSE06 on five of the defect's structures and on the perfect cell, with the atoms held. Those are the states that were stable in r²SCAN or might become so, and the hybrid hasn't tested any other charge. The valence-band top is the perfect cell's highest level, moved by r²SCAN's step from its k-point to the true top, and the gap of 3.5 eV is HSE06's by our DFT code.", "As the Fermi level rises through the gap, the defect's charge goes from +1 to 0, then −1, then −2. (+1/0) lies 0.18 eV above the valence-band top and 3.28 eV below the conduction-band bottom. (0/−1) lies 1.65 eV above the valence-band top and 1.81 eV below the conduction-band bottom. (−1/−2) lies 1.86 eV above the valence-band top and 1.60 eV below the conduction-band bottom.", "Counting from the valence-band top, the study from r²SCAN's energies, in the same gap, has (+1/0) at 0.35 eV; (0/−1) at 1.52 eV; (−1/−2) at 1.93 eV. Not all of that study's levels are settled.", "At a charge of +1, with one unpaired electron and 73% of the atoms' spin on three S, it has 2 S at 2.06 Å, where Zn had 4 S at 2.30 to 2.40 Å (of which 2 S are now 2.94 to 3.00 Å away), and lies 0.4 Å off the site. At a charge of 0, it has 2 S at 2.08 Å, where Zn had 4 S at 2.30 to 2.40 Å (of which 2 S are now 2.81 to 3.24 Å away), and lies 1.0 Å off the site, and 3 S atoms have moved 0.6 to 0.7 Å off their sites. At a charge of −1, with one unpaired electron and 75% of the atoms' spin on two S, it has 1 S at 1.95 Å, where Zn had 4 S at 2.30 to 2.40 Å (of which 3 S are now 3.42 to 4.45 Å away), and lies 2.5 Å off the site, and one Zn atom has moved 1.4 Å towards the defect's site. At a charge of −2, it has 1 S at 2.01 Å and 1 Zn at 2.26 Å, where Zn had 4 S at 2.30 to 2.40 Å (of which 3 S are now 2.87 to 3.66 Å away), and lies 1.5 Å off the site, and one Zn atom has moved 2.3 Å towards the defect's site.", "Not every starting structure settled in the search for a distortion that traps a hole at a charge of −2, so a lower state at a charge of −1 may have been missed.", "At a charge of −1 it has moved so far that it is really an interstitial beside a vacancy. Only the nearest neighbours are listed, so longer bonds may be left out.", "The charge −1 is stable by only 0.11 eV, which is within this method's error, so it may not be stable at all. HSE06 often makes so wide a gap too narrow, by a few tenths of an eV or, in the widest, by over 2 eV, so levels may lie further from one edge or both than is given, and one just inside the true gap may be missed."], "on_the_method": {"known_error": "This sort of defect wasn't checked systematically, but donors' levels deeper than 0.1 eV were 0.3 eV from measured ones on average, and anion vacancies' 0.5 eV."}}, "run_times": {"this_property": ["Our DFT code, r²SCAN single point (26 atoms, 3×3×3 k-mesh): 17 s on 4 vCPUs (AMD EPYC).", "Our DFT code, HSE06 single point with band energies (26 atoms, 3×3×3 k-mesh, bands at 1 k-point): 2.6 min on 16 vCPUs (AMD EPYC).", "Our DFT code, r²SCAN single point with band energies (26 atoms, 32 k-points, bands at 4 k-points): 17 s on 4 vCPUs (AMD EPYC).", "Our DFT code, r²SCAN DFPT Γ-point phonons, permittivity and Born charges with their ground state (26 atoms, 36 k-points, further k-points of its own for the field's response): 1.7 min on 16 vCPUs (AMD EPYC).", "pydefect, finite-size charge corrections, 36 runs: 2 to 4 s each on 4 vCPUs, summing to 83 s.", "Its runs, timed or not, include those on the perfect crystal, and the semilocal search for the defect's structures."]}}